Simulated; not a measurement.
{"formula": "GeAsSe", "space_group": "Pnna", "property": "lattice thermal conductivity", "of": {"temperature_K": 300}, "method": {"name": "the phonons' Boltzmann equation with three-phonon, four-phonon and isotope scattering, and wave-like tunnelling between branches, on forces from r²SCAN+rVV10", "program": "The DFT code, phono3py 4.13 and FourPhonon 1.3, with our own scripts for the force constants", "known_error": "In our test of r²SCAN+rVV10 near 300 K on 14 crystals of layers or chains, and none of molecules, it was typically a factor of 1.4 from the measured value, and mostly too high."}, "notes": ["The conductivity is a mean over directions, for the perfect lattice as it is at 0 K, whether or not that survives to this temperature.", "The force constants were fitted to the forces in 58 randomly displaced supercells, with Born charges found by perturbation theory with r²SCAN.", "Across weak bonds the value is the least sure: in three layered crystals, other random supercells moved it by 11 to 24%, and the ratio of the best direction to the worst by up to 37%.", "The strongest bonds set the cubic forces' share, which says little of a loosely held atom.", "The carriers' medians are weighted by the heat that each mode carries, and that of the free path needn't be the product of the other two. These medians follow whichever modes still carry the heat, so more scattering can raise them.", "The carriers' speed along a direction is only its part that way, and the figures that name no direction are of the mean.", "Branches are counted from the lowest at each wavevector.", "The phonons' mesh has 275 wavevectors, and a listed mode's share of the heat is that of all its equivalent wavevectors together. The modes nearest Γ also stand for the longer waves that the mesh misses, so their shares, and those of the lowest frequencies, depend on the mesh.", "Tunnelling between branches is in the conductivity, and is left out of the shares of the heat and of the medians. Tunnelling isn't calculated again for any figure in grains, with one isotope or without four-phonon scattering.", "The grains' walls are taken to scatter every phonon.", "Wavevectors q are in the reciprocal axes of the conventional cell.", "The remaining notes are on the crystal's structure and ground state.", "The gap in r²SCAN+rVV10 is typically 20 to 30% too narrow, by our tests."], "structure": {"cell": {"a": 5.085, "b": 10.188, "c": 11.907}, "sites": [["Ge", "4c", 0.25, 0, 0.2343], ["Ge", "4d", 0.7052, 0.25, 0.25], ["As", "8e", 0.0785, 0.5855, 0.8688], ["Se", "8e", 0.0716, 0.6566, 0.39]], "relaxed_in": "r²SCAN+rVV10", "starting_structure": "a measured one from the Crystallography Open Database"}, "values": {"conductivity_W_per_m_K": 3.6, "conductivity_by_axis_W_per_m_K": {"a": 4.8, "b": 5.3, "c": 0.79}, "isotopically_pure_conductivity_W_per_m_K": 3.8, "conductivity_in_100_nm_grains_W_per_m_K": 2.2, "lattice_thermal_diffusivity_mm2_per_s": 2.4, "isochoric_heat_capacity_MJ_per_m3_K": 1.51, "heat_carriers": {"median_free_path_nm": 49, "median_speed_km_per_s": 1.7, "median_lifetime_ps": 25, "percent_of_heat_capacity_that_carries_half_the_heat": 1.2}, "heat_carriers_along_the_best_direction": {"median_speed_km_per_s": 1.6, "median_lifetime_ps": 25, "percent_of_heat_capacity_that_carries_half_the_heat": 0.71}, "heat_carriers_along_the_worst_direction": {"median_speed_km_per_s": 1.2, "median_lifetime_ps": 49, "percent_of_heat_capacity_that_carries_half_the_heat": 0.18}, "frequency_below_which_heat_is_carried_cm-1": {"50%": 37, "90%": 105}, "percent_of_heat_by_frequency_cm-1": {"0 to 20": 17, "20 to 40": 39, "40 to 60": 25, "60 to 80": 5, "80 to 100": 4, "100 to 120": 5, "120 to 140": 2, "over 140": 3}, "percent_of_heat_by_branch": {"1": 10, "2": 20, "3": 19, "4": 5, "5": 4, "6": 7, "7 to 72": 35}, "modes_that_carry_the_most_heat": [{"branch": 3, "at": "q = (0, 1/5, 0)", "equivalent_wavevectors": 2, "frequency_cm-1": 25, "speed_km_per_s": 3.6, "lifetime_ps": 100, "percent_of_heat": 3.8}, {"branch": 3, "at": "q = (1/11, 0, 0)", "equivalent_wavevectors": 2, "frequency_cm-1": 22, "speed_km_per_s": 3.6, "lifetime_ps": 100, "percent_of_heat": 3.4}, {"branch": 3, "at": "q = (0, 1/5, 1/5)", "equivalent_wavevectors": 4, "frequency_cm-1": 26, "speed_km_per_s": 3.3, "lifetime_ps": 66, "percent_of_heat": 3.2}, {"branch": 2, "at": "q = (1/11, 1/5, 0)", "equivalent_wavevectors": 4, "frequency_cm-1": 16, "speed_km_per_s": 1.9, "lifetime_ps": 170, "percent_of_heat": 2.6}, {"branch": 2, "at": "q = (1/11, 0, 1/5)", "equivalent_wavevectors": 4, "frequency_cm-1": 19, "speed_km_per_s": 2.7, "lifetime_ps": 71, "percent_of_heat": 2.2}, {"branch": 2, "at": "q = (1/11, 0, 0)", "equivalent_wavevectors": 2, "frequency_cm-1": 18, "speed_km_per_s": 2.9, "lifetime_ps": 100, "percent_of_heat": 2.2}, {"branch": 3, "at": "q = (1/11, 0, 1/5)", "equivalent_wavevectors": 4, "frequency_cm-1": 25, "speed_km_per_s": 3.1, "lifetime_ps": 52, "percent_of_heat": 2.1}, {"branch": 2, "at": "q = (0, 1/5, 0)", "equivalent_wavevectors": 2, "frequency_cm-1": 20, "speed_km_per_s": 2.9, "lifetime_ps": 76, "percent_of_heat": 1.9}], "heat_capacity_weighted_anharmonic_linewidth_percent_of_frequency": 0.76, "cubic_forces_at_classical_thermal_displacements_percent_of_harmonic": 15, "four_phonon_percent_of_heat_carrying_phonons_scattering": 10, "tunnelling_percent_of_conductivity": 3}, "ground_state": {"method": "r²SCAN+rVV10", "program": "dft", "energy_above_hull_meV_per_atom": 0, "magnetic_order": "none"}, "notes_on_the_results": {"notes": ["The conductivity would be 12% higher without four-phonon scattering, and 1% lower in the relaxation-time approximation.", "Our own correction for the longest sound waves, which phono3py's mesh samples poorly, gives 12% of the conductivity.", "A separate calculation of its harmonic spectrum, by frozen waves, found no imaginary mode at its own wavevectors."]}, "run_times": {"this_property": ["Drawing of randomly displaced supercells: 2 s on 4 vCPUs (Intel Xeon).", "r²SCAN+rVV10 single point, 62 runs: from 18 s (72 atoms, 4 k-points) to 88 s (120 atoms, 12 k-points) on 16 vCPUs, summing to 38 min.", "r²SCAN DFPT permittivity and Born charges with their ground state (24 atoms, 36 k-points, further k-points of its own for the field's response): 82 s on 16 vCPUs (AMD EPYC).", "phono3py and FourPhonon, phonon Boltzmann transport with three-phonon scattering and randomly sampled four-phonon processes, after a fit of force constants to given forces (24 atoms, 275 three-phonon q-points): 5.2 min on 16 vCPUs (AMD EPYC).", "Together these used 12 vCPU-hours."]}}